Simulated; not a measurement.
{"formula": "La3Ir4P4", "space_group": "Immm", "property": "optical response and colour of a metal", "method": {"name": "r²SCAN", "program": "dft", "known_error": "In our tests on 21 metals, its reflectance near 633 nm missed the measured one by 4 percentage points in the median, but by 19 to 28 in copper, TiN and AuAl₂, and in an earlier test by 38 in VN."}, "notes": ["The spectrum is that of independent particles, without local fields or spin–orbit coupling. The free electrons' damping isn't calculated, but taken as 0.1 eV. The transitions between bands are smeared by 0.1 eV, and their lifetimes, which would smooth peaks and dips, are left out.", "A reflectance is a flat surface's at normal incidence, and the colour is that of its mirror reflection in daylight. They and ε are means over polarisations. The film is free-standing and has that mean ε, and the sunlight is AM1.5G. The sphere is far smaller than the wavelength, and a value for a range is a mean over photon energy.", "r²SCAN misplaces the f levels of La, so the transitions from or to them are unreliable.", "The lowest plasmon is taken as the first energy at which ε₁ rises through zero with an ε₂ under 2, or under 5 if that zero is sharp. The strongest peak of energy loss can lie far higher. Over 8 eV ε₁ often grazes zero, so the plasmon can be many eV wide, and another zero could have counted. Its energy hasn't been tested against measurement."], "values": {"unscreened_plasma_energy_of_free_electrons_eV": 2.25, "least_unscreened_plasma_energy_over_polarisations_eV": 1.78, "polarisation_of_plasmon_and_onset": "along b", "lowest_plasmon_eV": 15.96, "interband_onset_eV": null, "reflectance_percent": {"450 nm": 43, "550 nm": 46, "633 nm": 44, "650 nm": 44}, "permittivity_at_633_nm": {"ε1": 11, "ε2": 15}, "interband_ε2": {"0.5 eV": 25, "0.75 eV": 18, "1 eV": 21, "1.25 eV": 19, "1.5 eV": 15, "2 eV": 15, "3 eV": 16, "5 eV": 9.0}, "colour_CIELAB": {"L*": 73, "a*": -3, "b*": 2, "C*": 3}, "sunlight_absorbed_by_an_opaque_piece_percent": 54, "daylight_through_a_10_nm_film_percent": 25, "width_of_hyperbolic_range_eV": 0.0, "absorption_of_a_small_sphere_in_water_um2_per_um3": {"400 to 700 nm": 10, "700 to 1350 nm": 4.6}, "mean_interband_ε2_from_800_to_2500_nm": 19}, "structure": {"cell": {"a": 4.104, "b": 4.115, "c": 24.385}, "sites": [["La", "2a", 0, 0, 0], ["La", "4j", 0.5, 0, 0.3549], ["Ir", "4i", 0, 0, 0.247], ["Ir", "4j", 0.5, 0, 0.0975], ["P", "4i", 0, 0, 0.4498], ["P", "4j", 0.5, 0, 0.1942]], "relaxed_in": "r²SCAN", "starting_structure": "a calculated one from the Open Quantum Materials Database"}, "ground_state": {"method": "r²SCAN", "program": "dft", "energy_above_hull_meV_per_atom": 31, "magnetic_order": "none"}, "notes_on_the_results": {"notes": ["The free electrons' plasma energy is 2.25 eV (2.4 along a, 2.5 along b and 1.8 along c). The plasmon is given for light polarised along b, where the crystal conducts best. That polarisation's ε₁ first rises through zero at 0.45 eV, but with an ε₂ of 18 that is too damped to count as a plasmon. The lowest zero that is sharp, or has little loss, is the plasmon at 15.96 eV.", "Up to 8 eV, the mean ε₂ of the transitions between bands has a local peak of 19 at 2.4 eV. For light polarised along b, the ε₂ of the transitions between bands is already over 1 at 0.3 eV, the lowest energy that is looked at, so no onset is given. A clear window, in which it stays under 1 just above the plasmon, is looked for only where the plasmon lies under 5 eV.", "The absorption of a small sphere of it in water has no strong, clear peak between 0.5 and 5 eV, but rises to 40 μm² per μm³ by 5 eV. The sphere's plasmon needs ε₁ near −3.5 and a small ε₂.", "From 5.83 eV to 6.67 eV, ε₁ is negative for one polarisation and positive for another, and that is the widest of several such stretches. But to count as hyperbolic it has to be larger in size than ε₂ in both, and no such range is 0.05 eV wide. Within that stretch it comes nearest at 6.29 eV, where ε is 0.87 + 7.4i along a, −1.0 + 8.7i along b and −0.88 + 7.9i along c."]}, "run_times": {"this_property": ["r²SCAN single point with independent-particle optics (11 atoms, 288 k-points, 117 empty bands): 68 min on 4 vCPUs (AMD EPYC)."]}}